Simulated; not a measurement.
{"material": "amorphous Ba₀.₇Al₀.₃O₁.₁₅ on 4H-SiC", "family": "amorphous insulators on GaN and silicon carbide", "design": {"channel": "4H-SiC", "host": "Ba", "guest": "Al", "share": 0.3, "nitrogen": 0}, "what": "one periodic stack of amorphous Ba₀.₇Al₀.₃O₁.₁₅ and 4H-SiC(0001), with two interfaces", "formula": "Al12Ba28C120H24O58Si120", "method": "Quenched from the melt with the learned potential PET-MAD, and partly relaxed in r²SCAN with the channel's inner planes held. The barriers use this stack's line-up, HSE06 edges for the channel, and dielectric-dependent PBE0 edges for the vibrating glass. The channel is two mirrored halves, whose backs are capped with hydrogen and face each other across a gap.", "check_against_measurements": {"summary": "Barriers for holes were compared with 18 photoemission values from three groups, mostly of simple oxides on GaN. A change of insulator within one group's values was 0.63 eV off, against 1.03 eV for predicting no change, but among the metal oxides alone it was hardly better than predicting no change. Barriers for electrons failed the same check (1.6 eV off, no better than no change), and oxynitrides, the interface's own dipole and the other properties are unchecked.", "properties": {"barrier for holes": {"bar": "missed, with an error in a change of 0.63 eV, where 0.5 was allowed and predicting no change gives 1.03", "least_change_taken_as_resolved": "0.65 eV"}}, "failed": {"barrier for electrons": "an error in a change of 1.63 eV, against a bar of 0.50 and 1.60 for predicting no change"}}, "known_limit": "Against 12 measured cases on GaN and SiC, ten of this method's conduction edges were within about 0.8 eV, as often high as low. MgO's was about 3 eV too low, and that of an oxide of Al and Ti 1.5 eV too high. So a change in the barrier for electrons between insulators was no better than predicting none.", "caveats": ["By our own rule, a cell is partly crystallised if its cations' strongest Bragg peak is over half a perfect crystal's. Glassy ones have 0.15 to 0.4 of it, and some lie between.", "The hybrid's gaps of these glasses can miss those of real films by about 2 eV either way. Silica's is 9.9 eV against a measured 8.9 (Afanas'ev and Stesmans, 2000), and MgO's barriers on GaN are 2.3 eV for holes and 0.1 for electrons, against a measured 1.2 and 2.8 (Supardan and colleagues, 2019)."], "quench_ps": 13.8, "partly_crystallised": false, "strongest_bragg_peak_of_the_cations": 0.196, "barriers_ev": {"electrons": -0.203, "holes": 1.793}, "r2scan_gap_at_one_k_point_ev": 1.958, "largest_force_left_ev_angstrom": 0.345, "structure_from_learned_potential": {"lattice_angstrom": [[9.228, 5.328, 0.0], [-9.228, 5.328, 0.0], [0.0, 0.0, 49.21]], "sites_fractional": [["Si", 0.9983, 0.4991, 0.5452], ["Si", 0.1615, 0.8327, 0.558], ["Si", 0.0013, 0.0013, 0.558], ["Si", 0.1687, 0.3465, 0.5571], ["Si", 0.3345, 0.6701, 0.5569], ["Si", 0.3331, 0.1724, 0.5592], ["Si", 0.4997, 0.5035, 0.5567], ["Si", 0.6646, 0.8348, 0.5565], ["Si", 0.5004, 0.0024, 0.5591], ["Si", 0.669, 0.3301, 0.5589], ["Si", 0.8316, 0.6671, 0.5586], ["Si", 0.836, 0.1672, 0.5584], ["C", 0.167, 0.6681, 0.5439], ["C", 0.3312, 0.0017, 0.5458], ["C", 0.167, 0.1733, 0.5454], ["C", 0.3356, 0.5055, 0.5433], ["C", 0.4985, 0.8365, 0.544], ["C", 0.503, 0.3356, 0.5456], ["C", 0.6676, 0.6683, 0.5442], ["C", 0.8338, 0.0008, 0.5448], ["C", 0.6682, 0.1662, 0.545], ["C", 0.831, 0.5002, 0.5441], ["C", 0.9977, 0.8328, 0.5445], ["C", 0.998, 0.3318, 0.5426], ["Si", 0.1685, 0.6686, 0.5048], ["Si", 0.3329, 0.0009, 0.5068], ["Si", 0.1672, 0.1678, 0.5066], ["Si", 0.3344, 0.5009, 0.5055], ["Si", 0.5002, 0.8342, 0.506], ["Si", 0.5, 0.3329, 0.5066], ["Si", 0.6671, 0.6674, 0.506], ["Si", 0.833, 0.9998, 0.5063], ["Si", 0.6662, 0.1658, 0.5065], ["Si", 0.831, 0.4998, 0.5049], ["Si", 0.9994, 0.8339, 0.5063], ["Si", 0.9993, 0.3311, 0.5044], ["C", 0.1667, 0.5, 0.493], ["C", 0.3333, 0.8333, 0.493], ["C", 0.1667, 1.0, 0.493], ["C", 0.3333, 0.3333, 0.493], ["C", 0.5, 0.6667, 0.493], ["C", 0.5, 0.1667, 0.493], ["C", 0.6667, 0.5, 0.493], ["C", 0.8333, 0.8333, 0.493], ["C", 0.6667, 1.0, 0.493], ["C", 0.8333, 0.3333, 0.493], ["C", 0.0, 0.6667, 0.493], ["C", 0.0, 0.1667, 0.493], ["Si", 0.1667, 0.5, 0.4545], ["Si", 0.3333, 0.8333, 0.4545], ["Si", 0.1667, 1.0, 0.4545], ["Si", 0.3333, 0.3333, 0.4545], ["Si", 0.5, 0.6667, 0.4545], ["Si", 0.5, 0.1667, 0.4545], ["Si", 0.6667, 0.5, 0.4545], ["Si", 0.8333, 0.8333, 0.4545], ["Si", 0.6667, 1.0, 0.4545], ["Si", 0.8333, 0.3333, 0.4545], ["Si", 0.0, 0.6667, 0.4545], ["Si", 0.0, 0.1667, 0.4545], ["C", 0.1667, 0.6667, 0.4417], ["C", 0.3333, 0.0, 0.4417], ["C", 0.1667, 0.1667, 0.4417], ["C", 0.3333, 0.5, 0.4417], ["C", 0.5, 0.8333, 0.4417], ["C", 0.5, 0.3333, 0.4417], ["C", 0.6667, 0.6667, 0.4417], ["C", 0.8333, 0.0, 0.4417], ["C", 0.6667, 0.1667, 0.4417], ["C", 0.8333, 0.5, 0.4417], ["C", 0.0, 0.8333, 0.4417], ["C", 0.0, 0.3333, 0.4417], ["Si", 0.1667, 0.6667, 0.4034], ["Si", 0.3333, 0.0, 0.4034], ["Si", 0.1667, 0.1667, 0.4034], ["Si", 0.3333, 0.5, 0.4034], ["Si", 0.5, 0.8333, 0.4034], ["Si", 0.5, 0.3333, 0.4034], ["Si", 0.6667, 0.6667, 0.4034], ["Si", 0.8333, 0.0, 0.4034], ["Si", 0.6667, 0.1667, 0.4034], ["Si", 0.8333, 0.5, 0.4034], ["Si", 0.0, 0.8333, 0.4034], ["Si", 0.0, 0.3333, 0.4034], ["C", 1.0, 0.5, 0.3907], ["C", 0.1667, 0.8333, 0.3907], ["C", 0.0, 0.0, 0.3907], ["C", 0.1667, 0.3333, 0.3907], ["C", 0.3333, 0.6667, 0.3907], ["C", 0.3333, 0.1667, 0.3907], ["C", 0.5, 0.5, 0.3907], ["C", 0.6667, 0.8333, 0.3907], ["C", 0.5, 1.0, 0.3907], ["C", 0.6667, 0.3333, 0.3907], ["C", 0.8333, 0.6667, 0.3907], ["C", 0.8333, 0.1667, 0.3907], ["Si", 1.0, 0.5, 0.3522], ["Si", 0.1667, 0.8333, 0.3522], ["Si", 0.0, 0.0, 0.3522], ["Si", 0.1667, 0.3333, 0.3522], ["Si", 0.3333, 0.6667, 0.3522], ["Si", 0.3333, 0.1667, 0.3522], ["Si", 0.5, 0.5, 0.3522], ["Si", 0.6667, 0.8333, 0.3522], ["Si", 0.5, 1.0, 0.3522], ["Si", 0.6667, 0.3333, 0.3522], ["Si", 0.8333, 0.6667, 0.3522], ["Si", 0.8333, 0.1667, 0.3522], ["C", 0.1667, 0.6667, 0.3394], ["C", 0.3333, 0.0, 0.3394], ["C", 0.1667, 0.1667, 0.3394], ["C", 0.3333, 0.5, 0.3394], ["C", 0.5, 0.8333, 0.3394], ["C", 0.5, 0.3333, 0.3394], ["C", 0.6667, 0.6667, 0.3394], ["C", 0.8333, 0.0, 0.3394], ["C", 0.6667, 0.1667, 0.3394], ["C", 0.8333, 0.5, 0.3394], ["C", 0.0, 0.8333, 0.3394], ["C", 0.0, 0.3333, 0.3394], ["H", 0.1667, 0.6667, 0.3177], ["H", 0.3333, 0.0, 0.3177], ["H", 0.1667, 0.1667, 0.3177], ["H", 0.3333, 0.5, 0.3177], ["H", 0.5, 0.8333, 0.3177], ["H", 0.5, 0.3333, 0.3177], ["H", 0.6667, 0.6667, 0.3177], ["H", 0.8333, 0.0, 0.3177], ["H", 0.6667, 0.1667, 0.3177], ["H", 0.8333, 0.5, 0.3177], ["H", 0.0, 0.8333, 0.3177], ["H", 0.0, 0.3333, 0.3177], ["Si", 0.9969, 0.4995, 0.012], ["Si", 0.1646, 0.8379, 0.9988], ["Si", 0.9962, 0.9991, 0.9998], ["Si", 0.1653, 0.3328, 0.9979], ["Si", 0.3303, 0.6632, 0.9986], ["Si", 0.3293, 0.166, 0.9988], ["Si", 0.5031, 0.5024, 0.9979], ["Si", 0.6636, 0.8349, 0.9977], ["Si", 0.496, 0.9981, 0.0009], ["Si", 0.6638, 0.3298, 0.999], ["Si", 0.8373, 0.6663, 0.9988], ["Si", 0.8292, 0.1665, 0.0009], ["C", 0.1651, 0.6693, 0.0126], ["C", 0.3303, 1.0, 0.0127], ["C", 0.1639, 0.1672, 0.0123], ["C", 0.3325, 0.4985, 0.0116], ["C", 0.4958, 0.8303, 0.0123], ["C", 0.4988, 0.3326, 0.0113], ["C", 0.6693, 0.6691, 0.0114], ["C", 0.8308, 0.0006, 0.0123], ["C", 0.6639, 0.1661, 0.0136], ["C", 0.8278, 0.4966, 0.0135], ["C", 0.9993, 0.8337, 0.0128], ["C", 0.9993, 0.3322, 0.0132], ["Si", 0.1684, 0.6694, 0.0519], ["Si", 0.3325, 0.0005, 0.051], ["Si", 0.1669, 0.1671, 0.0506], ["Si", 0.3341, 0.4997, 0.0503], ["Si", 0.4998, 0.8322, 0.0507], ["Si", 0.4992, 0.3328, 0.0503], ["Si", 0.6671, 0.6678, 0.0502], ["Si", 0.8322, 0.9992, 0.0508], ["Si", 0.6655, 0.1661, 0.0514], ["Si", 0.8304, 0.4993, 0.0523], ["Si", 0.9999, 0.8341, 0.0509], ["Si", 0.0003, 0.3315, 0.0522], ["C", 0.1667, 0.5, 0.0638], ["C", 0.3333, 0.8333, 0.0638], ["C", 0.1667, 1.0, 0.0638], ["C", 0.3333, 0.3333, 0.0638], ["C", 0.5, 0.6667, 0.0638], ["C", 0.5, 0.1667, 0.0638], ["C", 0.6667, 0.5, 0.0638], ["C", 0.8333, 0.8333, 0.0638], ["C", 0.6667, 1.0, 0.0638], ["C", 0.8333, 0.3333, 0.0638], ["C", 0.0, 0.6667, 0.0638], ["C", 0.0, 0.1667, 0.0638], ["Si", 0.1667, 0.5, 0.1023], ["Si", 0.3333, 0.8333, 0.1023], ["Si", 0.1667, 1.0, 0.1023], ["Si", 0.3333, 0.3333, 0.1023], ["Si", 0.5, 0.6667, 0.1023], ["Si", 0.5, 0.1667, 0.1023], ["Si", 0.6667, 0.5, 0.1023], ["Si", 0.8333, 0.8333, 0.1023], ["Si", 0.6667, 1.0, 0.1023], ["Si", 0.8333, 0.3333, 0.1023], ["Si", 0.0, 0.6667, 0.1023], ["Si", 0.0, 0.1667, 0.1023], ["C", 0.1667, 0.6667, 0.1151], ["C", 0.3333, 0.0, 0.1151], ["C", 0.1667, 0.1667, 0.1151], ["C", 0.3333, 0.5, 0.1151], ["C", 0.5, 0.8333, 0.1151], ["C", 0.5, 0.3333, 0.1151], ["C", 0.6667, 0.6667, 0.1151], ["C", 0.8333, 0.0, 0.1151], ["C", 0.6667, 0.1667, 0.1151], ["C", 0.8333, 0.5, 0.1151], ["C", 0.0, 0.8333, 0.1151], ["C", 0.0, 0.3333, 0.1151], ["Si", 0.1667, 0.6667, 0.1535], ["Si", 0.3333, 0.0, 0.1535], ["Si", 0.1667, 0.1667, 0.1535], ["Si", 0.3333, 0.5, 0.1535], ["Si", 0.5, 0.8333, 0.1535], ["Si", 0.5, 0.3333, 0.1535], ["Si", 0.6667, 0.6667, 0.1535], ["Si", 0.8333, 0.0, 0.1535], ["Si", 0.6667, 0.1667, 0.1535], ["Si", 0.8333, 0.5, 0.1535], ["Si", 0.0, 0.8333, 0.1535], ["Si", 0.0, 0.3333, 0.1535], ["C", 1.0, 0.5, 0.1662], ["C", 0.1667, 0.8333, 0.1662], ["C", 0.0, 0.0, 0.1662], ["C", 0.1667, 0.3333, 0.1662], ["C", 0.3333, 0.6667, 0.1662], ["C", 0.3333, 0.1667, 0.1662], ["C", 0.5, 0.5, 0.1662], ["C", 0.6667, 0.8333, 0.1662], ["C", 0.5, 1.0, 0.1662], ["C", 0.6667, 0.3333, 0.1662], ["C", 0.8333, 0.6667, 0.1662], ["C", 0.8333, 0.1667, 0.1662], ["Si", 1.0, 0.5, 0.2047], ["Si", 0.1667, 0.8333, 0.2047], ["Si", 0.0, 0.0, 0.2047], ["Si", 0.1667, 0.3333, 0.2047], ["Si", 0.3333, 0.6667, 0.2047], ["Si", 0.3333, 0.1667, 0.2047], ["Si", 0.5, 0.5, 0.2047], ["Si", 0.6667, 0.8333, 0.2047], ["Si", 0.5, 1.0, 0.2047], ["Si", 0.6667, 0.3333, 0.2047], ["Si", 0.8333, 0.6667, 0.2047], ["Si", 0.8333, 0.1667, 0.2047], ["C", 0.1667, 0.6667, 0.2175], ["C", 0.3333, 0.0, 0.2175], ["C", 0.1667, 0.1667, 0.2175], ["C", 0.3333, 0.5, 0.2175], ["C", 0.5, 0.8333, 0.2175], ["C", 0.5, 0.3333, 0.2175], ["C", 0.6667, 0.6667, 0.2175], ["C", 0.8333, 0.0, 0.2175], ["C", 0.6667, 0.1667, 0.2175], ["C", 0.8333, 0.5, 0.2175], ["C", 0.0, 0.8333, 0.2175], ["C", 0.0, 0.3333, 0.2175], ["H", 0.1667, 0.6667, 0.2392], ["H", 0.3333, 0.0, 0.2392], ["H", 0.1667, 0.1667, 0.2392], ["H", 0.3333, 0.5, 0.2392], ["H", 0.5, 0.8333, 0.2392], ["H", 0.5, 0.3333, 0.2392], ["H", 0.6667, 0.6667, 0.2392], ["H", 0.8333, 0.0, 0.2392], ["H", 0.6667, 0.1667, 0.2392], ["H", 0.8333, 0.5, 0.2392], ["H", 0.0, 0.8333, 0.2392], ["H", 0.0, 0.3333, 0.2392], ["Ba", 0.3083, 0.9872, 0.6217], ["O", 0.8606, 0.4007, 0.6485], ["O", 0.8474, 0.2277, 0.8642], ["O", 0.8119, 0.0416, 0.818], ["Ba", 0.0287, 0.5221, 0.9519], ["Ba", 0.4144, 0.7577, 0.6758], ["O", 0.8528, 0.6587, 0.6571], ["O", 0.4777, 0.292, 0.815], ["Al", 0.5477, 0.1899, 0.8002], ["Ba", 0.6189, 0.4511, 0.6264], ["O", 0.5121, 0.5051, 0.9652], ["Ba", 0.6834, 0.2402, 0.7184], ["Al", 0.8003, 0.0211, 0.6984], ["O", 0.8739, 0.954, 0.6746], ["O", 0.6452, 0.821, 0.5897], ["O", 0.5051, 0.0114, 0.968], ["O", 0.1292, 0.0284, 0.9169], ["O", 0.8621, 0.1806, 0.5908], ["Ba", 0.5334, 0.9903, 0.8589], ["Ba", 0.6475, 0.9849, 0.7755], ["Al", 0.8953, 0.9308, 0.8145], ["Ba", 0.1592, 0.467, 0.8689], ["O", 0.8564, 0.6473, 0.967], ["O", 0.6625, 0.1149, 0.9196], ["Ba", 0.2407, 0.7044, 0.811], ["Al", 0.0034, 0.25, 0.7422], ["O", 0.4487, 0.1602, 0.8693], ["Ba", 0.1667, 0.0001, 0.866], ["O", 0.6902, 0.3343, 0.5916], ["O", 0.3061, 0.3255, 0.8571], ["O", 0.4826, 0.6304, 0.9064], ["O", 0.8244, 0.6464, 0.5912], ["Ba", 0.9358, 0.1401, 0.9255], ["Ba", 0.2515, 0.9916, 0.7697], ["O", 0.1096, 0.6586, 0.6766], ["Al", 0.4636, 0.3102, 0.8514], ["O", 0.306, 0.7522, 0.8622], ["Ba", 0.1308, 0.2066, 0.6206], ["Ba", 0.7123, 0.6696, 0.6996], ["Al", 0.917, 0.5469, 0.6715], ["O", 0.5346, 0.1813, 0.7645], ["O", 0.3081, 0.789, 0.7576], ["Ba", 0.4083, 0.6221, 0.753], ["O", 0.395, 0.5938, 0.8058], ["O", 0.5208, 0.6741, 0.6385], ["O", 0.3329, 0.1827, 0.5923], ["Ba", 0.8251, 0.8348, 0.626], ["O", 0.6753, 0.3208, 0.9657], ["O", 0.3036, 0.6564, 0.9664], ["O", 0.8238, 0.1802, 0.9678], ["O", 0.0147, 0.3577, 0.8147], ["Ba", 0.0859, 0.9146, 0.6849], ["Ba", 0.7406, 0.3445, 0.8906], ["O", 0.9994, 0.9935, 0.9666], ["O", 0.766, 0.9116, 0.7291], ["Ba", 0.7157, 0.6996, 0.9338], ["O", 0.8735, 0.2761, 0.7601], ["O", 0.0084, 0.8511, 0.7353], ["O", 0.6609, 0.8444, 0.965], ["O", 0.0051, 0.9966, 0.5907], ["O", 0.0219, 0.4108, 0.911], ["Al", 0.9023, 0.3775, 0.7898], ["Ba", 0.5439, 0.6508, 0.856], ["O", 0.3378, 0.676, 0.5903], ["O", 0.8165, 0.7909, 0.8384], ["Ba", 0.7397, 0.5762, 0.8084], ["Al", 0.6582, 0.1562, 0.9532], ["Ba", 0.2193, 0.3474, 0.691], ["O", 0.309, 0.1524, 0.9656], ["O", 0.8247, 0.8486, 0.7815], ["Al", 0.9124, 0.928, 0.7504], ["Al", 0.4869, 0.6709, 0.6042], ["O", 0.1663, 0.4144, 0.7402], ["Ba", 0.051, 0.6143, 0.736], ["O", 0.6393, 0.015, 0.687], ["O", 0.1438, 0.3305, 0.9654], ["Ba", 0.7083, 0.1437, 0.6285], ["Ba", 0.2268, 0.2994, 0.8034], ["O", 0.7386, 0.2622, 0.8098], ["O", 0.4569, 0.0052, 0.8102], ["O", 0.5047, 0.0079, 0.5921], ["Ba", 0.4332, 0.8189, 0.9279], ["O", 0.9496, 0.5554, 0.786], ["O", 0.8231, 0.4966, 0.7034], ["Ba", 0.339, 0.3716, 0.9288], ["O", 0.2522, 0.1524, 0.6623], ["O", 0.4924, 0.5192, 0.5899], ["Al", 0.1535, 0.9995, 0.9506], ["O", 0.9263, 0.2009, 0.7093], ["O", 0.0869, 0.0216, 0.8158], ["Al", 0.8569, 0.2115, 0.8301], ["O", 0.1616, 0.3843, 0.5885], ["O", 0.166, 0.8499, 0.9653], ["O", 0.4415, 0.5771, 0.7019], ["O", 0.6282, 0.4659, 0.8597], ["Ba", 0.0179, 0.537, 0.6081], ["O", 0.1483, 0.8068, 0.5905], ["O", 0.0361, 0.1159, 0.7555]]}, "structure_after_r2scan": {"lattice_angstrom": [[9.228, 5.328, 0.0], [-9.228, 5.328, 0.0], [0.0, 0.0, 49.21]], "sites_fractional": [["Si", 0.9996, 0.4984, 0.546], ["Si", 0.1598, 0.8294, 0.5576], ["Si", 0.9996, 0.9986, 0.5583], ["Si", 0.1698, 0.3431, 0.5572], ["Si", 0.3357, 0.6686, 0.5569], ["Si", 0.3321, 0.1705, 0.5591], ["Si", 0.4998, 0.5027, 0.5558], ["Si", 0.6664, 0.834, 0.557], ["Si", 0.5021, 0.0012, 0.5589], ["Si", 0.6683, 0.3292, 0.5592], ["Si", 0.8313, 0.6642, 0.5576], ["Si", 0.8362, 0.1671, 0.558], ["C", 0.1682, 0.6671, 0.5437], ["C", 0.3315, 0.0001, 0.5462], ["C", 0.1658, 0.1699, 0.5454], ["C", 0.3349, 0.5034, 0.5431], ["C", 0.5002, 0.8355, 0.5442], ["C", 0.5023, 0.3342, 0.5456], ["C", 0.6678, 0.6679, 0.5439], ["C", 0.8338, 0.0001, 0.5449], ["C", 0.6682, 0.1661, 0.545], ["C", 0.8314, 0.4976, 0.5439], ["C", 0.9974, 0.8319, 0.5443], ["C", 0.9996, 0.3318, 0.5428], ["Si", 0.1686, 0.6682, 0.5047], ["Si", 0.3329, 0.0006, 0.5069], ["Si", 0.167, 0.1673, 0.5067], ["Si", 0.3341, 0.5006, 0.5055], ["Si", 0.5006, 0.8339, 0.5061], ["Si", 0.5001, 0.3326, 0.5066], ["Si", 0.6672, 0.6676, 0.5059], ["Si", 0.8329, 0.9995, 0.5064], ["Si", 0.6663, 0.1658, 0.5065], ["Si", 0.8312, 0.4992, 0.5049], ["Si", 0.9993, 0.8338, 0.5062], ["Si", 0.9995, 0.3313, 0.5045], ["C", 0.1667, 0.5, 0.493], ["C", 0.3333, 0.8333, 0.493], ["C", 0.1667, 1.0, 0.493], ["C", 0.3333, 0.3333, 0.493], ["C", 0.5, 0.6667, 0.493], ["C", 0.5, 0.1667, 0.493], ["C", 0.6667, 0.5, 0.493], ["C", 0.8333, 0.8333, 0.493], ["C", 0.6667, 1.0, 0.493], ["C", 0.8333, 0.3333, 0.493], ["C", 0.0, 0.6667, 0.493], ["C", 0.0, 0.1667, 0.493], ["Si", 0.1667, 0.5, 0.4545], ["Si", 0.3333, 0.8333, 0.4545], ["Si", 0.1667, 1.0, 0.4545], ["Si", 0.3333, 0.3333, 0.4545], ["Si", 0.5, 0.6667, 0.4545], ["Si", 0.5, 0.1667, 0.4545], ["Si", 0.6667, 0.5, 0.4545], ["Si", 0.8333, 0.8333, 0.4545], ["Si", 0.6667, 1.0, 0.4545], ["Si", 0.8333, 0.3333, 0.4545], ["Si", 0.0, 0.6667, 0.4545], ["Si", 0.0, 0.1667, 0.4545], ["C", 0.1667, 0.6667, 0.4417], ["C", 0.3333, 0.0, 0.4417], ["C", 0.1667, 0.1667, 0.4417], ["C", 0.3333, 0.5, 0.4417], ["C", 0.5, 0.8333, 0.4417], ["C", 0.5, 0.3333, 0.4417], ["C", 0.6667, 0.6667, 0.4417], ["C", 0.8333, 0.0, 0.4417], ["C", 0.6667, 0.1667, 0.4417], ["C", 0.8333, 0.5, 0.4417], ["C", 0.0, 0.8333, 0.4417], ["C", 0.0, 0.3333, 0.4417], ["Si", 0.1667, 0.6667, 0.4034], ["Si", 0.3333, 0.0, 0.4034], ["Si", 0.1667, 0.1667, 0.4034], ["Si", 0.3333, 0.5, 0.4034], ["Si", 0.5, 0.8333, 0.4034], ["Si", 0.5, 0.3333, 0.4034], ["Si", 0.6667, 0.6667, 0.4034], ["Si", 0.8333, 0.0, 0.4034], ["Si", 0.6667, 0.1667, 0.4034], ["Si", 0.8333, 0.5, 0.4034], ["Si", 0.0, 0.8333, 0.4034], ["Si", 0.0, 0.3333, 0.4034], ["C", 1.0, 0.5, 0.3907], ["C", 0.1667, 0.8333, 0.3907], ["C", 0.0, 0.0, 0.3907], ["C", 0.1667, 0.3333, 0.3907], ["C", 0.3333, 0.6667, 0.3907], ["C", 0.3333, 0.1667, 0.3907], ["C", 0.5, 0.5, 0.3907], ["C", 0.6667, 0.8333, 0.3907], ["C", 0.5, 1.0, 0.3907], ["C", 0.6667, 0.3333, 0.3907], ["C", 0.8333, 0.6667, 0.3907], ["C", 0.8333, 0.1667, 0.3907], ["Si", 1.0, 0.5, 0.3522], ["Si", 0.1667, 0.8333, 0.3522], ["Si", 0.0, 0.0, 0.3522], ["Si", 0.1667, 0.3333, 0.3522], ["Si", 0.3333, 0.6667, 0.3522], ["Si", 0.3333, 0.1667, 0.3522], ["Si", 0.5, 0.5, 0.3522], ["Si", 0.6667, 0.8333, 0.3522], ["Si", 0.5, 1.0, 0.3522], ["Si", 0.6667, 0.3333, 0.3522], ["Si", 0.8333, 0.6667, 0.3522], ["Si", 0.8333, 0.1667, 0.3522], ["C", 0.1667, 0.6667, 0.3394], ["C", 0.3333, 0.0, 0.3394], ["C", 0.1667, 0.1667, 0.3394], ["C", 0.3333, 0.5, 0.3394], ["C", 0.5, 0.8333, 0.3394], ["C", 0.5, 0.3333, 0.3394], ["C", 0.6667, 0.6667, 0.3394], ["C", 0.8333, 0.0, 0.3394], ["C", 0.6667, 0.1667, 0.3394], ["C", 0.8333, 0.5, 0.3394], ["C", 0.0, 0.8333, 0.3394], ["C", 0.0, 0.3333, 0.3394], ["H", 0.1667, 0.6667, 0.3177], ["H", 0.3333, 0.0, 0.3177], ["H", 0.1667, 0.1667, 0.3177], ["H", 0.3333, 0.5, 0.3177], ["H", 0.5, 0.8333, 0.3177], ["H", 0.5, 0.3333, 0.3177], ["H", 0.6667, 0.6667, 0.3177], ["H", 0.8333, 0.0, 0.3177], ["H", 0.6667, 0.1667, 0.3177], ["H", 0.8333, 0.5, 0.3177], ["H", 0.0, 0.8333, 0.3177], ["H", 0.0, 0.3333, 0.3177], ["Si", 0.9975, 0.4987, 0.0108], ["Si", 0.1657, 0.8367, 0.9989], ["Si", 0.9979, 0.9982, 0.9998], ["Si", 0.1669, 0.3322, 0.9981], ["Si", 0.3315, 0.6626, 0.9988], ["Si", 0.3307, 0.1649, 0.9993], ["Si", 0.5042, 0.5017, 0.9983], ["Si", 0.6655, 0.8336, 0.9977], ["Si", 0.4977, 0.9975, 0.0006], ["Si", 0.6643, 0.3286, 0.999], ["Si", 0.8394, 0.6648, 0.9993], ["Si", 0.8307, 0.1661, 0.0008], ["C", 0.1659, 0.6683, 0.0126], ["C", 0.3322, 0.9991, 0.0127], ["C", 0.165, 0.1664, 0.0124], ["C", 0.3339, 0.4982, 0.0117], ["C", 0.4975, 0.83, 0.0121], ["C", 0.4997, 0.332, 0.0115], ["C", 0.6708, 0.6683, 0.0115], ["C", 0.8322, 0.9999, 0.012], ["C", 0.6649, 0.165, 0.0135], ["C", 0.8285, 0.4949, 0.0138], ["C", 0.0005, 0.8333, 0.0129], ["C", 0.0004, 0.3319, 0.0131], ["Si", 0.1681, 0.6689, 0.0519], ["Si", 0.3327, 0.0001, 0.0509], ["Si", 0.167, 0.167, 0.0506], ["Si", 0.3343, 0.4995, 0.0503], ["Si", 0.5, 0.8322, 0.0506], ["Si", 0.4995, 0.3325, 0.0504], ["Si", 0.6676, 0.6677, 0.0502], ["Si", 0.8324, 0.9991, 0.0507], ["Si", 0.6656, 0.1659, 0.0513], ["Si", 0.8306, 0.4988, 0.0523], ["Si", 0.0001, 0.834, 0.0509], ["Si", 0.0003, 0.3317, 0.0522], ["C", 0.1667, 0.5, 0.0638], ["C", 0.3333, 0.8333, 0.0638], ["C", 0.1667, 1.0, 0.0638], ["C", 0.3333, 0.3333, 0.0638], ["C", 0.5, 0.6667, 0.0638], ["C", 0.5, 0.1667, 0.0638], ["C", 0.6667, 0.5, 0.0638], ["C", 0.8333, 0.8333, 0.0638], ["C", 0.6667, 1.0, 0.0638], ["C", 0.8333, 0.3333, 0.0638], ["C", 0.0, 0.6667, 0.0638], ["C", 0.0, 0.1667, 0.0638], ["Si", 0.1667, 0.5, 0.1023], ["Si", 0.3333, 0.8333, 0.1023], ["Si", 0.1667, 1.0, 0.1023], ["Si", 0.3333, 0.3333, 0.1023], ["Si", 0.5, 0.6667, 0.1023], ["Si", 0.5, 0.1667, 0.1023], ["Si", 0.6667, 0.5, 0.1023], ["Si", 0.8333, 0.8333, 0.1023], ["Si", 0.6667, 1.0, 0.1023], ["Si", 0.8333, 0.3333, 0.1023], ["Si", 0.0, 0.6667, 0.1023], ["Si", 0.0, 0.1667, 0.1023], ["C", 0.1667, 0.6667, 0.1151], ["C", 0.3333, 0.0, 0.1151], ["C", 0.1667, 0.1667, 0.1151], ["C", 0.3333, 0.5, 0.1151], ["C", 0.5, 0.8333, 0.1151], ["C", 0.5, 0.3333, 0.1151], ["C", 0.6667, 0.6667, 0.1151], ["C", 0.8333, 0.0, 0.1151], ["C", 0.6667, 0.1667, 0.1151], ["C", 0.8333, 0.5, 0.1151], ["C", 0.0, 0.8333, 0.1151], ["C", 0.0, 0.3333, 0.1151], ["Si", 0.1667, 0.6667, 0.1535], ["Si", 0.3333, 0.0, 0.1535], ["Si", 0.1667, 0.1667, 0.1535], ["Si", 0.3333, 0.5, 0.1535], ["Si", 0.5, 0.8333, 0.1535], ["Si", 0.5, 0.3333, 0.1535], ["Si", 0.6667, 0.6667, 0.1535], ["Si", 0.8333, 0.0, 0.1535], ["Si", 0.6667, 0.1667, 0.1535], ["Si", 0.8333, 0.5, 0.1535], ["Si", 0.0, 0.8333, 0.1535], ["Si", 0.0, 0.3333, 0.1535], ["C", 1.0, 0.5, 0.1662], ["C", 0.1667, 0.8333, 0.1662], ["C", 0.0, 0.0, 0.1662], ["C", 0.1667, 0.3333, 0.1662], ["C", 0.3333, 0.6667, 0.1662], ["C", 0.3333, 0.1667, 0.1662], ["C", 0.5, 0.5, 0.1662], ["C", 0.6667, 0.8333, 0.1662], ["C", 0.5, 1.0, 0.1662], ["C", 0.6667, 0.3333, 0.1662], ["C", 0.8333, 0.6667, 0.1662], ["C", 0.8333, 0.1667, 0.1662], ["Si", 1.0, 0.5, 0.2047], ["Si", 0.1667, 0.8333, 0.2047], ["Si", 0.0, 0.0, 0.2047], ["Si", 0.1667, 0.3333, 0.2047], ["Si", 0.3333, 0.6667, 0.2047], ["Si", 0.3333, 0.1667, 0.2047], ["Si", 0.5, 0.5, 0.2047], ["Si", 0.6667, 0.8333, 0.2047], ["Si", 0.5, 1.0, 0.2047], ["Si", 0.6667, 0.3333, 0.2047], ["Si", 0.8333, 0.6667, 0.2047], ["Si", 0.8333, 0.1667, 0.2047], ["C", 0.1667, 0.6667, 0.2175], ["C", 0.3333, 0.0, 0.2175], ["C", 0.1667, 0.1667, 0.2175], ["C", 0.3333, 0.5, 0.2175], ["C", 0.5, 0.8333, 0.2175], ["C", 0.5, 0.3333, 0.2175], ["C", 0.6667, 0.6667, 0.2175], ["C", 0.8333, 0.0, 0.2175], ["C", 0.6667, 0.1667, 0.2175], ["C", 0.8333, 0.5, 0.2175], ["C", 0.0, 0.8333, 0.2175], ["C", 0.0, 0.3333, 0.2175], ["H", 0.1667, 0.6667, 0.2392], ["H", 0.3333, 0.0, 0.2392], ["H", 0.1667, 0.1667, 0.2392], ["H", 0.3333, 0.5, 0.2392], ["H", 0.5, 0.8333, 0.2392], ["H", 0.5, 0.3333, 0.2392], ["H", 0.6667, 0.6667, 0.2392], ["H", 0.8333, 0.0, 0.2392], ["H", 0.6667, 0.1667, 0.2392], ["H", 0.8333, 0.5, 0.2392], ["H", 0.0, 0.8333, 0.2392], ["H", 0.0, 0.3333, 0.2392], ["Ba", 0.308, 0.9735, 0.6199], ["O", 0.9229, 0.3787, 0.6507], ["O", 0.8635, 0.1759, 0.8656], ["O", 0.862, 0.0241, 0.8159], ["Ba", 0.0378, 0.5204, 0.9509], ["Ba", 0.4667, 0.751, 0.68], ["O", 0.9601, 0.6696, 0.6569], ["O", 0.5132, 0.2683, 0.8123], ["Al", 0.5915, 0.1693, 0.7996], ["Ba", 0.534, 0.3867, 0.6249], ["O", 0.5152, 0.506, 0.9656], ["Ba", 0.7413, 0.2295, 0.7186], ["Al", 0.8498, 0.0078, 0.698], ["O", 0.9191, 0.9373, 0.674], ["O", 0.6523, 0.8202, 0.5904], ["O", 0.5088, 0.0098, 0.9675], ["O", 0.1413, 0.0342, 0.9172], ["O", 0.8635, 0.1847, 0.5904], ["Ba", 0.5586, 0.9703, 0.8595], ["Ba", 0.6909, 0.9656, 0.7745], ["Al", 0.9399, 0.9095, 0.8128], ["Ba", 0.2041, 0.4587, 0.8699], ["O", 0.8623, 0.644, 0.9677], ["O", 0.6721, 0.114, 0.9196], ["Ba", 0.2859, 0.6871, 0.8093], ["Al", 0.0547, 0.2321, 0.7427], ["O", 0.4755, 0.1422, 0.867], ["Ba", 0.1927, 0.0097, 0.8659], ["O", 0.6838, 0.3313, 0.5923], ["O", 0.336, 0.3033, 0.8539], ["O", 0.496, 0.6122, 0.905], ["O", 0.8229, 0.6378, 0.59], ["Ba", 0.9428, 0.1368, 0.9256], ["Ba", 0.2994, 0.9768, 0.7694], ["O", 0.1752, 0.6124, 0.6829], ["Al", 0.4951, 0.2914, 0.8484], ["O", 0.3437, 0.7235, 0.8598], ["Ba", 0.11, 0.1962, 0.6219], ["Ba", 0.7758, 0.6553, 0.6988], ["Al", 0.9861, 0.5303, 0.6729], ["O", 0.5855, 0.1627, 0.7638], ["O", 0.3642, 0.7739, 0.7569], ["Ba", 0.4638, 0.6019, 0.7526], ["O", 0.4448, 0.5763, 0.8049], ["O", 0.524, 0.6543, 0.6379], ["O", 0.3318, 0.1807, 0.5924], ["Ba", 0.8347, 0.8006, 0.6259], ["O", 0.6741, 0.3183, 0.9657], ["O", 0.3064, 0.6559, 0.9664], ["O", 0.8269, 0.1809, 0.9676], ["O", 0.0531, 0.3369, 0.8182], ["Ba", 0.1395, 0.9217, 0.6843], ["Ba", 0.7722, 0.3303, 0.8869], ["O", 0.0029, 0.9918, 0.9665], ["O", 0.8148, 0.8964, 0.7284], ["Ba", 0.7244, 0.6924, 0.9348], ["O", 0.927, 0.2565, 0.7618], ["O", 0.0567, 0.8342, 0.7337], ["O", 0.6637, 0.84, 0.9648], ["O", 0.9992, 0.99, 0.5913], ["O", 0.0373, 0.4127, 0.909], ["Al", 0.947, 0.3562, 0.7916], ["Ba", 0.5816, 0.638, 0.8542], ["O", 0.3422, 0.675, 0.5903], ["O", 0.8592, 0.7729, 0.8374], ["Ba", 0.7803, 0.5572, 0.8072], ["Al", 0.6618, 0.1564, 0.953], ["Ba", 0.2504, 0.3657, 0.6879], ["O", 0.3121, 0.1509, 0.9661], ["O", 0.8706, 0.825, 0.7801], ["Al", 0.9605, 0.9098, 0.7495], ["Al", 0.4916, 0.67, 0.604], ["O", 0.2168, 0.3978, 0.7413], ["Ba", 0.105, 0.5977, 0.7367], ["O", 0.6918, 0.0085, 0.6871], ["O", 0.1477, 0.33, 0.9654], ["Ba", 0.7156, 0.1346, 0.6286], ["Ba", 0.2597, 0.2794, 0.8016], ["O", 0.7799, 0.2405, 0.8108], ["O", 0.5013, 0.9846, 0.8094], ["O", 0.5096, 0.006, 0.5919], ["Ba", 0.4552, 0.8112, 0.9295], ["O", 0.9966, 0.5346, 0.7873], ["O", 0.879, 0.4849, 0.7033], ["Ba", 0.3471, 0.3602, 0.9306], ["O", 0.2968, 0.1755, 0.6584], ["O", 0.4922, 0.5182, 0.5889], ["Al", 0.158, 0.9981, 0.9509], ["O", 0.9779, 0.186, 0.7097], ["O", 0.1312, 0.0008, 0.8141], ["Al", 0.8932, 0.1826, 0.8314], ["O", 0.1659, 0.3738, 0.589], ["O", 0.1678, 0.8482, 0.9654], ["O", 0.5027, 0.5594, 0.7019], ["O", 0.6588, 0.4484, 0.8563], ["Ba", 0.9904, 0.5251, 0.6077], ["O", 0.1411, 0.7983, 0.5898], ["O", 0.0874, 0.0963, 0.7552]]}, "definitions": "The barrier for holes is the channel's valence edge less the insulator's, and that for electrons is the insulator's conduction edge less the channel's. By our own rule, the glass's valence edge passes over one filled level for every 20 anions, which in oxides usually puts it 0.2 to 0.7 eV under the highest, and with nitrogen can put it further. Its conduction edge passes over up to as many empty levels that are spread over fewer than ten atoms.", "run_times": ["r²SCAN and HSE06 on the channel's crystal (8 atoms): 8 s on 16 vCPUs (Intel Xeon).", "melt, quench and vibrations of the glass with PET-MAD, 6 runs (99 atoms): 1,815 to 1,906 s each on 4 vCPUs (AMD EPYC).", "r²SCAN relaxation of the glass in the DFT code, 6 runs (99 atoms): 139 to 745 s each on 16 vCPUs (AMD EPYC, Intel Xeon).", "levels of the glass in the DFT code, once with HSE06 and twice with dielectric-dependent PBE0, 6 runs (99 atoms): 243 to 497 s each on 16 vCPUs (AMD EPYC, Intel Xeon).", "melt and quench of the insulator on the channel with PET-MAD, 10 runs (266 atoms): 918 to 1,415 s each on 16 vCPUs (AMD EPYC).", "r²SCAN relaxation of the stack in the DFT code, 10 runs (362 atoms): 272 to 415 s each on 16 vCPUs (AMD EPYC)."]}